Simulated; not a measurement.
{"formula": "NaW7O17(PO4)2", "space_group": "P1", "property": "orbital make-up of the electronic states", "method": {"name": "r²SCAN+U (U = 3 eV on W), with Löwdin's projections of the states", "program": "our DFT code", "known_error": "In our tests on eleven compounds of Cr to Ni, VASP's U, which acts on other orbitals than our DFT code's, gave the d states 1 to 9 points more of the valence edge, in one made the lowest empty state another band's, and moved the d states' centre up by up to 0.4 eV and the anion's p down by up to 0.6 in the five where those were compared, while another choice of orbitals often changes a share by 10 to 60% of itself."}, "notes": ["Our DFT code projects the states on free atoms' orbitals, made orthogonal by Löwdin's method, and our own script averages over energy, so counts and shares are approximate.", "A shell's centre is the mean energy of the middle 80% of its filled states, over all its element's atoms, and its marks are the means around their 10% and 90% points. Its count includes its share of the bonds, so a formally empty shell has one too.", "What a shell has below the lowest energy that is counted, as in the 2s bands of N, O and F, is left out, so its count can be short.", "Energies are from the Fermi level, and states are counted down to −12 eV. A shell may have gaps between its marks, so its centre is a mean and needn't be a level. Weight in a distant band can pull a mark far out, and the centre too.", "The U lowers the filled states of the shell that it acts on and raises the empty ones, so these figures depend on its size.", "Densities of states are of both spins, and are converged to about 5%, except beside narrow peaks and in dips. Those at the Fermi level are averaged over about 0.1 eV, so beside a steep edge they take in its tail.", "The rest of the states lies in shells that aren't named, such as most elements' outer s, or in no orbital, as between the atoms. Most metals' empty p shells aren't projected on, so their neighbours' counts and shares take in part of that weight.", "These states are calculated without spin–orbit coupling, which would split W 5d.", "The remaining notes are on the crystal's structure and ground state.", "The magnetic orders were compared without spin–orbit coupling, which is strong on W, and can change which is lowest.", "r²SCAN+U can choose the wrong magnetic order, or give one to a crystal that really has none.", "A U can give moments to a compound with one d electron that really has none, as it does the metal SrVO₃, and VO₂, whose ions really pair."], "caution": "The crystal's structure or ground state is in some doubt; see the notes after the results.", "structure": {"cell": {"a": 5.313, "b": 6.595, "c": 13.806, "alpha": 96.12, "beta": 100.71, "gamma": 90.18}, "sites": [["Na", "1a", -0.0491, -0.0521, -0.0305], ["W", "1a", 0.03, 0.5177, 0.16], ["W", "1a", 0.1378, 0.9074, 0.3856], ["W", "1a", 0.2452, 0.3046, 0.6044], ["W", "1a", 0.3542, 0.6916, 0.8322], ["W", "1a", 0.5882, 0.2101, 0.2723], ["W", "1a", 0.6913, 0.6066, 0.4952], ["W", "1a", 0.7957, 0.0033, 0.7188], ["P", "1a", 0.5063, 0.8096, 0.0808], ["P", "1a", 0.8769, 0.4043, 0.9133], ["O", "1a", 0.0706, 0.554, 0.8891], ["O", "1a", 0.0822, 0.7079, 0.2656], ["O", "1a", 0.1125, 0.871, 0.7883], ["O", "1a", 0.1922, 0.1057, 0.4963], ["O", "1a", 0.2676, 0.3423, 0.2068], ["O", "1a", 0.2983, 0.5091, 0.725], ["O", "1a", 0.3114, 0.6633, 0.1056], ["O", "1a", 0.3832, 0.7413, 0.4461], ["O", "1a", 0.3958, 0.0443, 0.3286], ["O", "1a", 0.4141, 0.8543, 0.9715], ["O", "1a", 0.4981, 0.1344, 0.6808], ["O", "1a", 0.5054, 0.4318, 0.5601], ["O", "1a", 0.5152, 0.0149, 0.1434], ["O", "1a", 0.6098, 0.4966, 0.8998], ["O", "1a", 0.6195, 0.832, 0.8026], ["O", "1a", 0.6337, 0.4103, 0.3754], ["O", "1a", 0.7491, 0.8033, 0.6168], ["O", "1a", 0.7648, 0.3876, 0.1929], ["O", "1a", 0.7783, 0.7255, 0.0879], ["O", "1a", 0.8708, 0.1962, 0.8523], ["O", "1a", 0.8771, 0.7819, 0.431], ["O", "1a", 0.8884, 0.0827, 0.3115], ["O", "1a", 0.959, 0.3587, 0.0221], ["O", "1a", 0.9996, 0.471, 0.5448], ["O", "1a", 0.9903, 0.1696, 0.6643]], "relaxed_in": "r²SCAN+U (U = 3 eV on W)", "starting_structure": "a calculated one from the Alexandria database"}, "values": {"filled_shells": {"W 5d": {"electrons_per_atom": 3.1, "centre_eV": -6.65, "lower_mark_eV": -9.3, "upper_mark_eV": -2.0}, "P 3p": {"electrons_per_atom": 1.0, "centre_eV": -8.17, "lower_mark_eV": -9.7, "upper_mark_eV": -5.2}, "O 2p": {"electrons_per_atom": 4.9, "centre_eV": -5.6, "lower_mark_eV": -8.8, "upper_mark_eV": -3.4}}, "states_at_the_fermi_level_per_eV_per_atom": 0.076, "mean_states_per_eV_per_atom_in_ranges_from_the_fermi_level": {"−1.5 to 0 eV": 0.057, "−0.3 to 0 eV": 0.05, "0 to 0.3 eV": 0.15, "0 to 1.5 eV": 0.27}, "shares_at_the_fermi_level_percent": {"W 5d": 83, "O 2p": 15, "the rest": 2}, "states_at_the_fermi_level_per_eV_per_atom_of_its_element": {"W 5d": 0.31, "P 3p": 0.004, "O 2p": 0.016}}, "ground_state": {"method": "r²SCAN+U", "program": "our DFT code", "energy_above_hull_meV_per_atom": 0, "magnetic_order": "ferrimagnetic"}, "notes_on_the_results": {"notes": ["Within 1.5 eV of the Fermi level the density of states, per eV and atom and averaged over about 0.1 eV, is highest (0.49) at the upper end of that range. Unaveraged, it is under 0.002, as in a gap or a very light band, from about −2.79 to −0.99 eV.", "The remaining notes are on the crystal's structure and ground state.", "The crystal's relaxation moved far from the starting structure.", "In its magnetic order, a distortion shifts atoms by up to 0.01 Å, which is averaged out in the structure that is given.", "The electrons with a U may settle in several states, and this is the lowest that a search found in this cell.", "The ground state's Fermi level lies about 1.0 eV above a gap of about 1.8 eV, with 6 electrons between them for every 70 atoms.", "The crystal comes out as a metal with its U, which suits insulators: a U favours moments, and an order of charges or orbitals that would open a gap can be missed."]}, "run_times": {"this_property": ["Our DFT code, r²SCAN+U single point with density of states, 2 runs (70 atoms, 325-point k-mesh for the density of states, spin-polarised): 46 min (63 k-points) and 92 min (160 k-points) on 32 vCPUs (Intel Xeon)."]}}